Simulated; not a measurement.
{"material": "K₀.₅Ag₀.₅Ta₀.₅Nb₀.₅O₃/LaGaO₃ on K₀.₅Ag₀.₅Ta₀.₅Nb₀.₅O₃(001)", "family": "junctions of perovskite oxides", "design": {"substrate": "K0.5Ag0.5Ta0.5Nb0.5O3", "face": "001", "first": "K0.5Ag0.5Ta0.5Nb0.5O3", "second": "LaGaO3"}, "junction": "K₀.₅Ag₀.₅Ta₀.₅Nb₀.₅O₃/LaGaO₃ on K₀.₅Ag₀.₅Ta₀.₅Nb₀.₅O₃(001)", "structure": "perovskite", "substrate": "K₀.₅Ag₀.₅Ta₀.₅Nb₀.₅O₃", "face": "(001)", "method": {"program": "dft", "version": "0.2.0 for most permittivities and relaxations of superlattices", "settings": "PAW at 520 eV. Each layer is relaxed in r²SCAN as a strained bulk crystal. Its band edges are those of a dielectric-dependent hybrid, which is PBE0 with its share of exact exchange set once to the inverse of the layer's electronic permittivity in r²SCAN. r²SCAN adds the shifts from a finer k-mesh and from spin–orbit coupling. The potentials at the atoms of an r²SCAN superlattice line up the two layers, whose middles are held while the interfaces relax, and the barriers are the mean of its two interfaces'."}, "check_against_measurements": {"summary": "The barrier for holes was compared with five measured junctions (Schafranek et al., 2011; Treske et al., 2015; Baniecki et al., 2017; Kim et al., 2019; Hoffmann et al., 2026), which are too few for a verdict. Two of the five are photoemission values that their authors think 0.3 and 0.4 eV too small, and two more junctions were left out since laboratories disagree. Its mean error was 0.58 eV in a value, more than the measured values' mean size of 0.34 eV, and 0.43 eV in a change between two junctions, which beats predicting no change (0.73 eV) only through one of the five. Two barriers calculated as 1.1 eV were measured as 0.16 and 0.30 eV, and one calculated as −0.54 eV as 0.15 eV. HSE06, which hadn't been chosen beforehand, did better on the same five, with 0.37 eV in a value and 0.16 eV in a change. The barrier for electrons did worse than predicting no change, with a mean error of 1.2 eV on six junctions, whose values were derived from valence offsets and gaps, or from tunnelling fits that their authors call underestimates (Kim et al., 2017 and 2019; Cho et al., 2021). Alloys and the gaps are unchecked.", "properties": {"barrier for holes": {"bar": "missed, with too few cases, an error in a change of 0.43 eV, against a bar of 0.35 and 0.73 for predicting no change, and an error in a value of 0.58 eV, against a bar of 0.17", "least_change_taken_as_resolved": "0.75 eV"}}, "failed": {"barrier for electrons": "an error in a change of 0.83 eV, against a bar of 0.13 and 0.27 for predicting no change"}}, "warnings": "An alloy is one small ordered cell, the interfaces are undoped, and the atoms don't vibrate. Whether a layer could be grown, or would relax its strain, separate or take another structure, is untested. Each bulk layer keeps a centre of inversion, so a ferroelectric is calculated unpolarised. The superlattice's free planes can polarise. In five junctions with a titanate, barring their moves in the plane changed the r²SCAN line-up by up to 0.05 eV. Relaxed in the DFT code's r²SCAN, eleven alloys' lattice constants lay from 0.1% below to 0.8% above the interpolated ones, so an alloy's strains can be out by that much. Two B cations in equal amounts are in rock-salt order, whose gap may be far from a random alloy's. The layers share an AO plane at one interface and a BO₂ plane at the other, and the barriers are the mean of the two. Those planes leave no charge even where the cations' valences differ, so any electron gas is left out.", "definitions": "The barrier for electrons is the second layer's conduction edge less the first's, and that for holes is the first's valence edge less the second's. Of the four methods, the last is the result, and the only one that the check against measurements speaks of. The substrate only sets the lattice in the plane. Strain is positive under tension, against a lattice that in an alloy is interpolated linearly between calculated ones.", "barriers_from_the_first_layer_into_the_second_eV": {"r²SCAN": {"electrons": 1.96, "holes": 0.043}, "HSE06": {"electrons": 2.0, "holes": 0.099}, "dielectric-dependent hybrid": {"electrons": 2.044, "holes": 0.326}, "that hybrid with spin–orbit coupling": {"electrons": 2.112, "holes": 0.335}}, "calculated_alignment": "straddling (type I)", "layers": [{"material": "K₀.₅Ag₀.₅Ta₀.₅Nb₀.₅O₃", "is_an_ordered_model_of_an_alloy": true, "strains_along_the_cell_vectors_in_the_plane_percent": [0.0, 0.0], "principal_strains_in_the_plane_percent": [0.0, 0.0], "strain_along_the_growth_percent": 0.56, "mean_bonds_A": {"Ta–O": 1.983, "Nb–O": 1.985}, "mean_B_O_B_angles_degrees": {"in the plane": 179.7, "across the plane": 179.6}, "electronic_permittivity_r2scan": 5.73, "share_of_exact_exchange": 0.175, "orbitals_of_the_edges_r2scan": {"valence": {"O 2p": 0.825, "Ag 4d": 0.174}, "conduction": {"Ta 5d": 0.424, "Nb 4d": 0.569}}, "gap_eV": {"r²SCAN": 2.156, "HSE06": 3.085, "dielectric-dependent hybrid": 3.191, "that hybrid with spin–orbit coupling": 3.114}, "structure_before_relaxing_A": {"symbols": ["O", "O", "O", "O", "O", "O", "O", "O", "O", "O", "O", "O", "Ta", "Nb", "Nb", "Ta", "K", "Ag", "K", "Ag"], "cell": [[5.601, 0.0, 0.0], [0.0, 5.601, 0.0], [0.0, 0.0, 7.921]], "positions": [[1.260225, 1.540275, -0.198025], [4.060725, 1.260225, 0.198025], [1.540275, 4.340775, -0.198025], [4.340775, 4.060725, 0.198025], [0.28005, 0.0, 1.98025], [2.52045, 2.8005, 1.98025], [1.260225, 1.540275, 4.158525], [4.060725, 1.260225, 3.762475], [1.540275, 4.340775, 4.158525], [4.340775, 4.060725, 3.762475], [-0.28005, 0.0, 5.94075], [3.08055, 2.8005, 5.94075], [0.0, 0.0, 0.0], [2.8005, 2.8005, 0.0], [0.0, 0.0, 3.9605], [2.8005, 2.8005, 3.9605], [2.8005, 0.0, 1.98025], [0.0, 2.8005, 1.98025], [2.8005, 0.0, 5.94075], [0.0, 2.8005, 5.94075]]}, "structure_after_relaxing_A": {"symbols": ["O", "O", "O", "O", "O", "O", "O", "O", "O", "O", "O", "O", "Ta", "Nb", "Nb", "Ta", "K", "Ag", "K", "Ag"], "cell": [[5.601, 0.0, 0.0], [0.0, 5.601, 0.0], [8.4e-05, -0.0, 7.965233]], "positions": [[1.400186, 1.399607, 7.962663], [4.199632, 1.398367, -0.00685], [1.401453, 4.202633, 7.972083], [4.200898, 4.201393, 0.00257], [-0.002515, 0.007912, 1.989337], [2.80406, 2.795104, 1.993294], [1.401111, 1.400193, 3.985144], [4.199103, 1.399339, 3.989479], [1.401981, 4.201661, 3.975754], [4.199973, 4.200807, 3.980089], [5.603599, -0.007913, 5.975896], [2.797024, 2.805896, 5.971939], [-0.0, 0.0, -0.0], [2.8005, 2.8005, -0.0], [4.2e-05, -0.0, 3.982617], [2.800542, 2.8005, 3.982617], [2.80056, -9e-06, 1.991278], [1.6e-05, 2.800346, 1.991388], [2.800524, 9e-06, 5.973955], [6.9e-05, 2.800654, 5.973845]]}}, {"material": "LaGaO₃", "is_an_ordered_model_of_an_alloy": false, "strains_along_the_cell_vectors_in_the_plane_percent": [1.67, 1.67], "principal_strains_in_the_plane_percent": [1.67, 1.67], "strain_along_the_growth_percent": -1.49, "mean_bonds_A": {"Ga–O": 1.995}, "mean_B_O_B_angles_degrees": {"in the plane": 159.9, "across the plane": 155.7}, "electronic_permittivity_r2scan": 4.65, "share_of_exact_exchange": 0.215, "orbitals_of_the_edges_r2scan": {"valence": {"O 2p": 0.935, "La 5p": 0.015, "La 5d": 0.036, "La 4f": 0.009}, "conduction": {"O 2s": 0.249, "O 2p": 0.097, "Ga 4s": 0.511, "La 5s": 0.013, "La 6s": 0.076, "La 5d": 0.048, "La 4f": 0.007}}, "gap_eV": {"r²SCAN": 4.159, "HSE06": 5.183, "dielectric-dependent hybrid": 5.561, "that hybrid with spin–orbit coupling": 5.561}, "structure_before_relaxing_A": {"symbols": ["O", "O", "O", "O", "O", "O", "O", "O", "O", "O", "O", "O", "Ga", "Ga", "Ga", "Ga", "La", "La", "La", "La"], "cell": [[5.601, 0.0, 0.0], [0.0, 5.601, 0.0], [0.0, 0.0, 7.712972]], "positions": [[1.260225, 1.540275, -0.192847], [4.060725, 1.260225, 0.192847], [1.540275, 4.340775, -0.192847], [4.340775, 4.060725, 0.192847], [0.280018, 0.0, 1.928243], [2.520482, 2.8005, 1.928243], [1.260225, 1.540275, 4.049333], [4.060725, 1.260225, 3.66364], [1.540275, 4.340775, 4.049333], [4.340775, 4.060725, 3.66364], [-0.280018, 0.0, 5.784729], [3.080518, 2.8005, 5.784729], [0.0, 0.0, 0.0], [2.8005, 2.8005, 0.0], [0.0, 0.0, 3.856486], [2.8005, 2.8005, 3.856486], [2.8005, 0.0, 1.928243], [0.0, 2.8005, 1.928243], [2.8005, 0.0, 5.784729], [0.0, 2.8005, 5.784729]]}, "structure_after_relaxing_A": {"symbols": ["O", "O", "O", "O", "O", "O", "O", "O", "O", "O", "O", "O", "Ga", "Ga", "Ga", "Ga", "La", "La", "La", "La"], "cell": [[5.601, 0.0, 0.0], [0.0, 5.601, 0.0], [0.0, 0.0, 7.673856]], "positions": [[1.267189, 1.537701, 7.379169], [4.067689, 1.262799, 0.294687], [1.533311, 4.338201, 7.379169], [4.333811, 4.063299, 0.294687], [0.408179, 0.06722, 1.918464], [2.392321, 2.86772, 1.918464], [1.267189, 1.537701, 4.131615], [4.067689, 1.262799, 3.542241], [1.533311, 4.338201, 4.131615], [4.333811, 4.063299, 3.542241], [5.192821, -0.06722, 5.755392], [3.208679, 2.73328, 5.755392], [0.0, -0.0, 0.0], [2.8005, 2.8005, 0.0], [0.0, -0.0, 3.836928], [2.8005, 2.8005, 3.836928], [2.8302, -0.136503, 1.918464], [-0.0297, 2.663997, 1.918464], [2.7708, 0.136503, 5.755392], [0.0297, 2.937003, 5.755392]]}}], "superlattice": {"thicknesses_A": {"K₀.₅Ag₀.₅Ta₀.₅Nb₀.₅O₃": 21.9, "LaGaO₃": 24.9}, "atoms_held": [1, 3, 6, 8, 11, 14, 17, 20, 23, 26, 29, 31, 34, 36, 39, 42, 45, 48, 51, 53, 56, 59, 63, 66, 70, 73, 76, 79, 82, 85, 89, 92, 95, 98, 102, 105, 108, 111, 115, 118], "structure_before_relaxing_A": {"symbols": ["O", "O", "O", "O", "O", "O", "O", "O", "O", "O", "O", "O", "O", "O", "O", "O", "O", "O", "O", "O", "O", "O", "O", "O", "O", "O", "O", "O", "O", "O", "O", "O", "O", "Ta", "Ta", "Ta", "Nb", "Nb", "Nb", "Nb", "Nb", "Ta", "Ta", "Ta", "K", "K", "K", "Ag", "Ag", "Ag", "K", "K", "Ag", "Ag", "Ag", "O", "O", "O", "O", "O", "O", "O", "O", "O", "O", "O", "O", "O", "O", "O", "O", "O", "O", "O", "O", "O", "O", "O", "O", "O", "O", "O", "O", "O", "O", "O", "O", "O", "O", "O", "O", "O", "O", "O", "Ga", "Ga", "Ga", "Ga", "Ga", "Ga", "Ga", "Ga", "Ga", "Ga", "Ga", "Ga", "Ga", "La", "La", "La", "La", "La", "La", "La", "La", "La", "La", "La", "La", "La"], "cell": [[5.601, 0.0, 0.0], [0.0, 5.601, 0.0], [0.000231, 0.0, 46.844423]], "positions": [[1.400333, 1.399607, 46.841853], [1.400186, 1.399607, 7.962663], [1.40027, 1.399607, 15.927896], [4.199716, 1.398367, 7.958383], [4.1998, 1.398367, 15.923616], [1.401369, 4.202633, 0.00685], [1.401453, 4.202633, 7.972083], [1.401537, 4.202633, 15.937316], [4.200982, 4.201393, 7.967803], [4.201066, 4.201393, 15.933036], [5.598485, 0.007912, 1.989337], [5.598569, 0.007912, 9.95457], [5.598653, 0.007912, 17.919803], [2.80406, 2.795104, 1.993294], [2.804144, 2.795104, 9.958527], [2.804228, 2.795104, 17.92376], [1.401111, 1.400193, 3.985144], [1.401195, 1.400193, 11.950377], [1.401279, 1.400193, 19.91561], [4.199103, 1.399339, 3.989479], [4.199187, 1.399339, 11.954712], [4.199271, 1.399339, 19.919945], [1.401981, 4.201661, 3.975754], [1.402065, 4.201661, 11.940987], [1.402149, 4.201661, 19.90622], [4.199973, 4.200807, 3.980089], [4.200057, 4.200807, 11.945322], [4.200141, 4.200807, 19.910555], [0.002599, 5.593087, 5.975896], [0.002683, 5.593087, 13.941129], [2.797024, 2.805896, 5.971939], [2.797108, 2.805896, 13.937172], [2.797192, 2.805896, 21.902405], [-0.0, 0.0, -0.0], [8.4e-05, 0.0, 7.965233], [0.000168, 0.0, 15.930466], [2.800584, 2.8005, 7.965233], [2.800668, 2.8005, 15.930466], [4.2e-05, 0.0, 3.982617], [0.000126, 0.0, 11.94785], [0.00021, 0.0, 19.913083], [2.800542, 2.8005, 3.982617], [2.800626, 2.8005, 11.94785], [2.80071, 2.8005, 19.913083], [2.80056, 5.600991, 1.991278], [2.800644, 5.600991, 9.956511], [2.800728, 5.600991, 17.921744], [1.6e-05, 2.800346, 1.991388], [0.0001, 2.800346, 9.956621], [0.000184, 2.800346, 17.921854], [2.800524, 9e-06, 5.973955], [2.800608, 9e-06, 13.939188], [6.9e-05, 2.800654, 5.973845], [0.000153, 2.800654, 13.939078], [0.000237, 2.800654, 21.904311], [1.26742, 1.537701, 23.528168], [1.26742, 1.537701, 31.202024], [1.26742, 1.537701, 38.87588], [4.06792, 1.262799, 24.117542], [4.06792, 1.262799, 31.791398], [4.06792, 1.262799, 39.465254], [4.067689, 1.262799, 0.294687], [1.533542, 4.338201, 23.528168], [1.533542, 4.338201, 31.202024], [1.533542, 4.338201, 38.87588], [4.334042, 4.063299, 24.117542], [4.334042, 4.063299, 31.791398], [4.334042, 4.063299, 39.465254], [4.333811, 4.063299, 0.294687], [0.40841, 0.06722, 25.741319], [0.40841, 0.06722, 33.415175], [0.40841, 0.06722, 41.089031], [2.392552, 2.86772, 25.741319], [2.392552, 2.86772, 33.415175], [2.392552, 2.86772, 41.089031], [1.26742, 1.537701, 27.95447], [1.26742, 1.537701, 35.628326], [1.26742, 1.537701, 43.302182], [4.06792, 1.262799, 27.365096], [4.06792, 1.262799, 35.038952], [4.06792, 1.262799, 42.712808], [1.533542, 4.338201, 27.95447], [1.533542, 4.338201, 35.628326], [1.533542, 4.338201, 43.302182], [4.334042, 4.063299, 27.365096], [4.334042, 4.063299, 35.038952], [4.334042, 4.063299, 42.712808], [5.193052, 5.53378, 21.904391], [5.193052, 5.53378, 29.578247], [5.193052, 5.53378, 37.252103], [5.193052, 5.53378, 44.925959], [3.20891, 2.73328, 29.578247], [3.20891, 2.73328, 37.252103], [3.20891, 2.73328, 44.925959], [0.000231, 0.0, 23.822855], [0.000231, 0.0, 31.496711], [0.000231, 0.0, 39.170567], [2.800731, 2.8005, 23.822855], [2.800731, 2.8005, 31.496711], [2.800731, 2.8005, 39.170567], [2.8005, 2.8005, 0.0], [0.000231, 0.0, 27.659783], [0.000231, 0.0, 35.333639], [0.000231, 0.0, 43.007495], [2.800731, 2.8005, 27.659783], [2.800731, 2.8005, 35.333639], [2.800731, 2.8005, 43.007495], [2.830431, 5.464497, 25.741319], [2.830431, 5.464497, 33.415175], [2.830431, 5.464497, 41.089031], [5.571531, 2.663997, 25.741319], [5.571531, 2.663997, 33.415175], [5.571531, 2.663997, 41.089031], [2.771031, 0.136503, 21.904391], [2.771031, 0.136503, 29.578247], [2.771031, 0.136503, 37.252103], [2.771031, 0.136503, 44.925959], [0.029931, 2.937003, 29.578247], [0.029931, 2.937003, 37.252103], [0.029931, 2.937003, 44.925959]]}, "structure_after_relaxing_A": {"symbols": ["O", "O", "O", "O", "O", "O", "O", "O", "O", "O", "O", "O", "O", "O", "O", "O", "O", "O", "O", "O", "O", "O", "O", "O", "O", "O", "O", "O", "O", "O", "O", "O", "O", "Ta", "Ta", "Ta", "Nb", "Nb", "Nb", "Nb", "Nb", "Ta", "Ta", "Ta", "K", "K", "K", "Ag", "Ag", "Ag", "K", "K", "Ag", "Ag", "Ag", "O", "O", "O", "O", "O", "O", "O", "O", "O", "O", "O", "O", "O", "O", "O", "O", "O", "O", "O", "O", "O", "O", "O", "O", "O", "O", "O", "O", "O", "O", "O", "O", "O", "O", "O", "O", "O", "O", "O", "Ga", "Ga", "Ga", "Ga", "Ga", "Ga", "Ga", "Ga", "Ga", "Ga", "Ga", "Ga", "Ga", "La", "La", "La", "La", "La", "La", "La", "La", "La", "La", "La", "La", "La"], "cell": [[5.601, 0.0, 0.0], [0.0, 5.601, 0.0], [0.000231, 0.0, 46.844423]], "positions": [[1.475603, 1.348374, 46.600326], [1.400186, 1.399607, 7.962663], [1.362787, 1.44757, 15.842718], [4.199716, 1.398367, 7.958383], [4.177197, 1.399276, 15.945033], [1.356491, 4.203403, -0.317408], [1.401453, 4.202633, 7.972083], [1.436561, 4.253539, 15.9257], [4.200982, 4.201393, 7.967803], [4.217385, 4.197404, 16.002257], [5.734237, -0.105508, 2.004559], [5.598569, 0.007912, 9.95457], [5.707664, 0.137944, 17.915512], [2.594433, 2.855029, 1.99765], [2.804144, 2.795104, 9.958527], [2.639911, 2.7377, 17.934685], [1.426557, 1.338165, 4.02141], [1.401195, 1.400193, 11.950377], [1.371217, 1.452079, 20.163844], [4.230433, 1.438423, 3.887952], [4.199187, 1.399339, 11.954712], [4.053045, 1.173588, 19.903105], [1.312863, 4.136736, 4.104236], [1.402065, 4.201661, 11.940987], [1.658091, 4.376678, 20.053287], [4.123427, 4.264635, 3.943322], [4.200057, 4.200807, 11.945322], [4.432096, 3.978353, 19.628924], [-0.043843, 5.624422, 5.988313], [0.002683, 5.593087, 13.941129], [2.832952, 2.787233, 5.971216], [2.797108, 2.805896, 13.937172], [3.129253, 2.883467, 21.835831], [-0.015415, 0.032802, 0.113192], [8.4e-05, 0.0, 7.965233], [0.012418, -0.070198, 15.930118], [2.800584, 2.8005, 7.965233], [2.791, 2.725454, 15.924712], [0.067012, 0.004053, 4.044591], [0.000126, 0.0, 11.94785], [-0.057549, -0.060978, 19.91293], [2.852656, 2.821194, 3.918649], [2.800626, 2.8005, 11.94785], [2.778376, 2.784282, 19.925131], [2.825759, 5.637433, 1.985075], [2.800644, 5.600991, 9.956511], [2.804017, 5.560723, 17.888114], [0.038396, 2.811134, 1.981787], [0.0001, 2.800346, 9.956621], [0.017858, 2.716871, 17.895471], [2.815638, 0.002887, 5.98092], [2.800608, 9e-06, 13.939188], [0.001698, 2.798562, 5.979058], [0.000153, 2.800654, 13.939078], [-0.023745, 2.808335, 22.106618], [1.332597, 1.465725, 23.505407], [1.26742, 1.537701, 31.202024], [1.267586, 1.538752, 38.892323], [4.055785, 1.24398, 24.015216], [4.06792, 1.262799, 31.791398], [4.068972, 1.262065, 39.469419], [4.351559, 1.547476, 0.155087], [1.569401, 4.36085, 23.67328], [1.533542, 4.338201, 31.202024], [1.535195, 4.337978, 38.871629], [4.25628, 4.135142, 24.144622], [4.334042, 4.063299, 31.791398], [4.335727, 4.061005, 39.46439], [4.133448, 4.329427, -0.024036], [0.373176, 0.116444, 25.740987], [0.40841, 0.06722, 33.415175], [0.398995, 0.042706, 41.078339], [2.404512, 2.785079, 25.74232], [2.392552, 2.86772, 33.415175], [2.410178, 2.894261, 41.090382], [1.276019, 1.532969, 27.96808], [1.26742, 1.537701, 35.628326], [1.231108, 1.571992, 43.239546], [4.076412, 1.265286, 27.386342], [4.06792, 1.262799, 35.038952], [4.041922, 1.230241, 42.714233], [1.550944, 4.348317, 27.922964], [1.533542, 4.338201, 35.628326], [1.564461, 4.370859, 43.297103], [4.352308, 4.048227, 27.345564], [4.334042, 4.063299, 35.038952], [4.371427, 4.034888, 42.792963], [5.336619, 5.423305, 21.830986], [5.196435, 5.519741, 29.577005], [5.193052, 5.53378, 37.252103], [5.294233, 5.692083, 44.90623], [3.209099, 2.74514, 29.579745], [3.20891, 2.73328, 37.252103], [3.14179, 2.68946, 44.923593], [0.008079, -0.042441, 23.824448], [0.000231, 0.0, 31.496711], [-0.001798, -0.004394, 39.163369], [2.78467, 2.801676, 23.818844], [2.800731, 2.8005, 31.496711], [2.803903, 2.800555, 39.167851], [2.814502, 2.839329, 0.070176], [-0.003953, 0.007972, 27.656454], [0.000231, 0.0, 35.333639], [0.019945, -0.011175, 42.983957], [2.809834, 2.79487, 27.655657], [2.800731, 2.8005, 35.333639], [2.785102, 2.784425, 43.013757], [2.812665, 5.482291, 25.774966], [2.830431, 5.464497, 33.415175], [2.828026, 5.453071, 41.081438], [5.5714, 2.670085, 25.668098], [5.571531, 2.663997, 33.415175], [5.573634, 2.654128, 41.09141], [2.774723, 0.06555, 22.08762], [2.769539, 0.138079, 29.580728], [2.771031, 0.136503, 37.252103], [2.810107, 0.070898, 44.911968], [0.030636, 2.937583, 29.55667], [0.029931, 2.937003, 37.252103], [-0.015349, 2.833389, 44.936731]]}}, "run_times": ["r²SCAN relaxation of a strained layer in the DFT code, 4 runs (20 atoms): 67 to 112 s each on 16 vCPUs (Intel Xeon).", "r²SCAN bands and permittivity of a strained layer in the DFT code, 2 runs (20 atoms): 57 to 146 s each on 16 vCPUs (AMD EPYC, Intel Xeon).", "r²SCAN, HSE06, dielectric-dependent hybrid and spin–orbit levels of a strained layer in the DFT code, 2 runs (20 atoms): 171 to 190 s each on 16 vCPUs (Intel Xeon).", "r²SCAN relaxation of the superlattice (120 atoms): 270 s on 16 vCPUs (AMD EPYC)."]}